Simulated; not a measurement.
{"material": "amorphous Ta₀.₇Si₀.₃O₂.₃₅ on monolayer MoS₂", "family": "amorphous insulators on monolayer channels", "design": {"channel": "MoS2", "host": "Ta", "guest": "Si", "share": 0.3, "nitrogen": 0}, "what": "band alignment of amorphous Ta₀.₇Si₀.₃O₂.₃₅ and monolayer MoS₂, as the mean of 16 stacks", "method": "A stack is periodic, with one perfect trigonal prismatic sheet of 12 formula units between the two faces of a film of the insulator. The film was melted and quenched alone by the learned potential PET-MAD, with every mass set to 25 u, and four hydrogens on each face, which extra anions balance (two H₂O in an oxide). Restraints kept it within 21 Å, the anions apart, and each hydrogen on an anion near its face. That potential, with D3's dispersion, laid the sheet on the film and set the stack's height. Then r²SCAN+rVV10 relaxed its atoms for up to about eight steps at Γ, and r²SCAN at one other k-point lined up the sheet and the film's middle by the potentials at their atoms. The insulator's edges are medians over 6 cells of the glass alone, which PET-MAD quenched and r²SCAN relaxed. They are from PBE0 with 1/ε∞ of exact exchange, in one snapshot of PET-MAD's zero-point and 300 K vibrations. The sheet is cut from the 2H crystal, as r²SCAN+rVV10 relaxes that. Its edges are the free sheet's in HSE06, each moved as spin–orbit coupling moves r²SCAN's. The code is our DFT code, but for the crystal, the spin–orbit shifts and the glass's ε∞, which are VASP's. The optical permittivity is from r²SCAN in VASP.", "check_against_measurements": {"summary": "This method failed its check, against 20 barriers for holes by photoemission on MoS₂ and WS₂ of one or more layers. A change of insulator was 1.31 eV off (root mean square), where 0.5 was allowed and predicting no change gives 1.28. The values were 1.0 eV off, and the worst, one each of TiO₂ and ZnO, 2.5 eV. Three changes of channel on silica were 0.95 eV off, against 0.57. Six conduction edges by internal photoemission were from 0.4 eV too low to 1.4 eV too high. These figures are from before hydrogen was tethered to the anions in the melt. The channel's gap, which the barrier for electrons subtracts, is unchecked, as are the density, the permittivity and the bonds.", "properties": {}}, "caveats": ["The barriers rest on the dipoles of the film's faces, which the potential and the assumed amount of hydrogen set, and the standard errors leave that out. The potential feels no long-range field, and nothing keeps a film unpolarised. So a stack's barriers are for the film's middle, between faces whose own can differ by 2 eV. An insulator that is grown on a sheet may meet it quite differently, and its screening of the sheet's gap isn't included.", "A stack has a gap if r²SCAN gives it over 0.3 eV at its one k-point. The others are averaged in, and the mean is unsound if they are the majority.", "By our own rule, a cell is partly crystallised if its cations' strongest Bragg peak is over half a perfect crystal's. Glassy ones have 0.15 to 0.4 of it, and some lie between.", "The hybrid's gaps of these glasses can miss those of real films by about 2 eV either way. Silica's is 9.9 eV against a measured 8.9 (Afanas'ev and Stesmans, 2000).", "The quick quench leaves defects in some films, such as molecules of water, or silicon with under four anions."], "percent_of_stacks_with_a_gap": 100.0, "channel_gap_ev": 2.088, "values": {"electron_barrier_ev": 1.301, "hole_barrier_ev": 2.797, "insulator_gap_ev": 6.186, "density_g_cm3": 5.44, "optical_permittivity": 3.288}, "standard_errors_of_sampling": {"electron_barrier_ev": 0.098, "hole_barrier_ev": 0.102, "insulator_gap_ev": 0.073, "density_g_cm3": 0.061, "optical_permittivity": 0.044}, "standard_deviation_between_stacks_ev": 0.355, "with_the_glass_edges_from": {"r2scan": {"electron_barrier_ev": 0.488, "hole_barrier_ev": 1.568}, "hse06": {"electron_barrier_ev": 0.865, "hole_barrier_ev": 2.297}, "dielectric_dependent_pbe0_at_rest": {"electron_barrier_ev": 1.445, "hole_barrier_ev": 3.064}}, "partly_crystallised_but_counted_with_the_rest": {"stacks": "0 of 16", "cells_of_the_glass": "0 of 6"}, "estimate_for_four_sheets": {"how": "No such stack was calculated. Four free sheets' edges are placed by the potentials at their outermost sheet's atoms, in the monolayer's line-up. They are from a 6×6 k-mesh, which can widen the gap by about 0.1 eV.", "electron_barrier_ev": 1.309, "hole_barrier_ev": 3.337, "channel_gap_ev": 1.541}, "definitions": "The barrier for holes is the channel's valence edge less the insulator's, and that for electrons is the insulator's conduction edge less the channel's. By our own rule, the glass's valence edge passes over one filled level for every 20 anions, which in oxides usually puts it 0.2 to 0.7 eV under the highest, and with nitrogen can put it further. Its conduction edge passes over up to as many empty levels that are spread over fewer than ten atoms.", "run_times": ["r²SCAN and HSE06 on the channel in our DFT code, 2 runs (3 to 12 atoms): 8 to 30 s each on 16 vCPUs (AMD EPYC, Intel Xeon).", "melt, quench and vibrations of the glass with PET-MAD, 6 runs (104 atoms): 1,249 to 1,874 s each on 4 vCPUs (AMD EPYC, Intel Xeon).", "r²SCAN relaxation of the glass in our DFT code, 6 runs (104 atoms): 142 to 403 s each on 16 vCPUs (AMD EPYC, Intel Xeon).", "levels of the glass in our DFT code, once with HSE06 and twice with dielectric-dependent PBE0, 6 runs (104 atoms): 232 to 567 s each on 16 vCPUs (AMD EPYC, Intel Xeon).", "melt and quench of the film with PET-MAD, 16 runs (126 atoms): 1,244 to 2,056 s each on 4 vCPUs (AMD EPYC, Intel Xeon).", "relaxation of the sheet on the film with PET-MAD and D3, 16 runs (162 atoms): 260 to 736 s each on 4 vCPUs (AMD EPYC, Intel Xeon).", "r²SCAN+rVV10 relaxation of the stack in our DFT code, 16 runs (162 atoms): 72 to 241 s each on 16 vCPUs (AMD EPYC, Intel Xeon)."]}